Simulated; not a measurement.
{"formula": "Y2Cl3", "space_group": "C2/m", "property": "electronic permittivity and Born charges", "method": {"name": "HSE06 perturbation theory, with the ions held, on the structure from r²SCAN+rVV10", "program": "dft", "known_error": "In our tests of HSE06 on 19 crystals without moments, the electronic permittivity was typically 2% from the measured one, and at worst 35% too low."}, "notes": ["The indices and the reflectance, at normal incidence, hold well below the gap and above the vibrations, and the polarisability is by Clausius and Mossotti's relation. A single permittivity is a mean over directions, and the single index and the reflectance follow from the mean electronic permittivity. The principal indices are listed lowest first, and the birefringence is their spread.", "Tensors have x along a and y in the plane of a and b, and a Born tensor is that of the atom at its site's listed position, with a row for each direction of the field. An element's sites are numbered in the structure's order.", "The structure's stability wasn't tested in HSE06."], "caution": "Some of these results are doubtful; see the notes after them.", "structure": {"cell": {"a": 15.031, "b": 3.829, "c": 10.038, "beta": 117.7}, "sites": [["Y", "4i", 0.0894, 0, 0.4481], ["Y", "4i", 0.3629, 0, 0.2067], ["Cl", "4i", 0.1581, 0, 0.0111], ["Cl", "4i", 0.2701, 0, 0.3824], ["Cl", "4i", 0.4508, 0, 0.7684]], "relaxed_in": "r²SCAN+rVV10", "starting_structure": "a calculated one from the Materials Project"}, "values": {"electronic_permittivity": 6.33, "refractive_index": 2.52, "principal_refractive_indices": [2.204, 2.488, 2.819], "birefringence": 0.615, "reflectance_below_the_gap": 0.186, "electronic_polarisability_Å3_per_formula_unit": 19.5, "electronic_permittivity_tensor": [[5.2, 0, 0.58], [0, 7.95, 0], [0.58, 0, 5.85]], "born_charges_e": [{"site": "Y1", "mean": 1.56, "tensor": [[2.08, 0, -0.33], [0, 2.11, 0], [-0.12, 0, 0.49]]}, {"site": "Y2", "mean": 2.29, "tensor": [[1.79, 0, 0.49], [0, 1.55, 0], [0.86, 0, 3.52]]}, {"site": "Cl1", "mean": -1.55, "tensor": [[-0.79, 0, -0.54], [0, -1.36, 0], [-0.67, 0, -2.51]]}, {"site": "Cl2", "mean": -1.24, "tensor": [[-2.05, 0, 0.27], [0, -1.06, 0], [-0.13, 0, -0.61]]}, {"site": "Cl3", "mean": -1.05, "tensor": [[-1.03, 0, 0.11], [0, -1.23, 0], [0.07, 0, -0.9]]}]}, "ground_state": {"method": "r²SCAN+rVV10", "program": "dft", "energy_above_hull_meV_per_atom": 0, "magnetic_order": "none"}, "notes_on_the_results": {"notes": ["Where the gap without exact exchange is narrow or closed, as it is here, HSE06's electronic permittivity can be far off.", "The remaining notes are on the crystal's structure and ground state.", "At its size, the gap in r²SCAN+rVV10 is typically 20 to 40% too narrow, by our tests, and can be under half the real one."]}, "run_times": {"this_property": ["HSE06 single point (10 atoms, 36 k-points): 17 s on 16 vCPUs (AMD EPYC).", "HSE06 DFPT permittivity and Born charges with their ground state (10 atoms, 36 k-points, further k-points of its own for the field's response): 48 s on 32 vCPUs (AMD EPYC).", "Together these used 30 vCPU-minutes."]}}